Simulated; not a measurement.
{"formula": "SrLa2O4", "space_group": "Fd-3m", "property": "point defect", "of": {"defect": "La vacancy"}, "method": {"name": "r²SCAN supercell at one k-point, searched from several starting structures in PBEsol, corrected for its size, and set against HSE06's band edges", "program": "VASP 6.6.1, with our DFT code for the band edges and the permittivity, and pydefect 0.10.1 for the correction"}, "notes": ["Only the nearest neighbours are listed, so longer bonds may be left out.", "The remaining notes are on the crystal's structure and ground state.", "The gap in r²SCAN is typically 20 to 30% too narrow, by our tests."], "caution": "Some of these results are doubtful; see the notes after them.", "values": {"stable_charges": null, "transition_levels": null, "formation_energy_with_fermi_level_at_valence_band_top_eV": null, "formation_energy_with_fermi_level_in_mid_gap_eV": null}, "structure": {"origin_choice": 2, "cell": {"a": 10.321}, "sites": [["Sr", "8a", 0.125, 0.125, 0.125], ["La", "16d", 0.5, 0.5, 0.5], ["O", "32e", 0.264, 0.264, 0.264]], "relaxed_in": "r²SCAN", "starting_structure": "a calculated one from the Materials Project"}, "ground_state": {"method": "r²SCAN", "program": "our DFT code", "energy_above_hull_meV_per_atom": 72, "magnetic_order": "none"}, "notes_on_the_results": {"notes": ["Charges from +3 to −3 were calculated, in a supercell of 56 atoms whose images lie 10.3 Å apart. There, at one mean-value k-point, away from Γ, VASP relaxed 32 defect structures with PBEsol, and then, with r²SCAN, the best at each charge that the defect held. A relaxation stops, often at its first step in the second functional, once it is predicted to gain under 4 meV more in the first or 8 meV in the second, and that gain is counted. One that runs out of steps may have up to 50 meV left. The size correction (after Kumagai and Oba) uses a static permittivity of 16.8.", "The band edges are HSE06's, by our DFT code, 5.1 eV apart. Aligned by the mean electrostatic potential, HSE06's valence-band top lies 0.67 eV below r²SCAN's, and its conduction-band bottom 0.19 eV above r²SCAN's, whose gap is 4.28 eV with the supercell's settings. Unless it is said below, a deep level stays put while those edges move, so its depth changes by that edge's shift.", "The defect's levels aren't settled, since at a charge of +2 and +1 a run didn't finish or didn't settle.", "The study goes on without counting those runs of the defect, so none of the numbers below is settled. That leaves no calculated state at a charge of +2, though one there may be stable. It may lie far lower, so any formation energy below may be far too high, and any charge beyond those that were calculated is a guess. As the Fermi level rises through the gap, the defect's charge goes from +1 to 0, then −2, then −3. (+1/0) lies 1.01 eV above the valence-band top and 4.13 eV below the conduction-band bottom. (0/−2) isn't settled: it comes out 1.16 eV above the valence-band top and 3.98 eV below the conduction-band bottom, but would move towards the trapped hole's level by as much as that one is too deep, divided by its change of charge. The crossing (0/−3) doesn't depend on that, and lies 1.30 eV above the valence-band top. (−2/−3) lies 1.58 eV above the valence-band top and 3.57 eV below the conduction-band bottom: its hole traps itself on a single O (one with 2 La and 1 Sr neighbours). That comes from the closed shell's own orbital, counted from the band edge, which avoids the self-interaction that spreads such a carrier. This level moves with that edge, so HSE06's shift is no part of its depth.", "At a charge of −3, its 6 nearest O (at first 2.44 Å away) move about 0.45 Å outwards. At a charge of 0, with one unpaired electron and 86% of the atoms' spin on two O, one O atom nearby moves 3.5 Å, into the empty site, and then has 1 O at 1.39 Å. At a charge of +1, one O atom nearby moves 2.2 Å, into the empty site, and then has 2 O at 1.47 to 1.50 Å. At a charge of −2 the defect has the trapped hole. 85% of its orbital is on one O. The O's 2 bonds to La, of 2.33 Å, lengthen by 0.24 Å, and its bond to Sr, of 2.39 Å, lengthens by 0.08 Å. The O moves 0.18 Å relative to those neighbours.", "Formation energy, not settled: 0.89 eV with the Fermi level in mid-gap (3.69 eV at the valence-band top and −6.83 eV at the conduction-band bottom), under the conditions of growth that favour the defect most, with a chemical potential, counted from the element at 0 K, of −7.56 eV for La, in equilibrium with O₂ gas at 1000 K and 1 bar and solid La₂O₃ from the Materials Project. Under the conditions that favour it least, it costs 7.28 eV more. Where the energy is below zero, the defect would form until it had moved the Fermi level. These energies put the crystal 72 meV per atom above its competing phases of other formulas, so it is taken as level with them, which narrows the chemical potentials' range or fixes them.", "At a charge of −2 the defect can capture an electron from the conduction-band bottom, which frees 3.57 eV. Its luminescence isn't settled, since its levels aren't, so these numbers are only for information. The atoms then move, by 3.6 amu^½ Å in mass-weighted distance, and give 1.17 eV to phonons, so the emission peaks at 2.40 eV. Of that relaxation, 0.41 eV is the correction for the cell's size, mostly for the ions' polarisation beyond it. The motion and its forces are only those within the cell. By the forces that set off that motion, the phonons' mean energy is 36 meV, and so the Huang–Rhys factor is 33. That makes the band 0.48 eV wide at half its height in the cold, and 0.62 eV at 300 K. The two states' parabolas cross 1.2 eV up, which is the classical barrier to capture without light. Any error in HSE06's gap passes into these energies.", "At a charge of +1 at least one starting structure didn't settle, or rearranged the whole cell, and is left out. At a charge of −1 or above, the vacancy's holes can bond the anions around it in many ways. So further starting structures brought those anions together, or moved one towards the empty site. The most promising new structures, if any, were also relaxed in r²SCAN, and count where it finds them clearly lower. A still lower one isn't ruled out. Much of the conduction-band bottom lies on La, whose 4f levels r²SCAN misplaces, so the defect's levels are less sure than usual.", "The remaining notes are on the crystal's structure and ground state.", "Another structure of this formula, one from the Materials Project in space group Pnma, lies 30 meV per atom below the crystal."], "on_the_method": {"known_error": "This sort of defect wasn't checked systematically, but donors' levels deeper than 0.1 eV were 0.4 eV from measured ones on average, and anion vacancies' 0.6 eV; formation energies were 0.5 eV off for Schottky and Frenkel pairs, nearly all in halides, and a like calculation of neutral oxygen vacancies was 0.8 eV off."}}, "run_times": {"this_property": ["Our DFT code, r²SCAN single point (14 atoms, 4×4×4 k-mesh): 8 s on 4 vCPUs (AMD EPYC).", "Our DFT code, HSE06 single point with band energies (14 atoms, 3×3×3 k-mesh, bands at 2 k-points): 36 s on 16 vCPUs (AMD EPYC).", "Our DFT code, r²SCAN single point with band energies (14 atoms, 4×4×4 k-mesh, bands at 4 k-points): 10 s on 4 vCPUs (AMD EPYC).", "Our DFT code, r²SCAN DFPT Γ-point phonons, permittivity and Born charges with their ground state (14 atoms, 4×4×4 k-mesh, further k-points of its own for the field's response): 31 s on 16 vCPUs (AMD EPYC).", "pydefect, finite-size charge corrections, 36 runs: 2 to 6 s each on 4 vCPUs, summing to 90 s.", "Its runs, timed or not, include those on the perfect crystal, and any on an element, but not those behind its hull of competing phases."]}}